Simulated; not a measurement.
{"formula": "LaPt2B", "space_group": "P6_222", "property": "surface energy and work function", "of": {"face": "(1 0 -1 0)", "terminations": ["2 Pt, with LaB at 0.74 Å beneath it as cut", "Pt, with La2B2 at 0.92 Å beneath it as cut"]}, "method": {"name": "r²SCAN on a slab", "program": "dft", "known_error": "In our r²SCAN tests, work functions were 0.2 eV too low on average and up to 0.7 (37 faces of 16 crystals), and five elements' mean surface energies within 21% of measurement; compounds' are untested."}, "notes": ["The surface stress is rough: in our test on one face of a metal, it went from 0.8 to 1.9 N/m with the mesh and the thickness.", "The slab's two sides differ, so its energy and stress are their means, and any pair of numbers is in the order of the terminations.", "The slab is bare and stoichiometric. A learned potential (PET-OMat) chose its cut and starting positions, from which r²SCAN relaxed it, with its middle held. A reconstruction may have been missed, and no other thickness was tried.", "The values leave out spin–orbit coupling."], "structure": {"cell": {"a": 5.553, "c": 7.978}, "sites": [["La", "3c", 0.5, 0, 0], ["Pt", "6i", 0.1544, 0.3088, 0], ["B", "3d", 0.5, 0, 0.5]], "relaxed_in": "r²SCAN", "starting_structure": "a measured one from the Crystallography Open Database", "slab": {"atoms": 36, "thickness_A": 14.4, "surface_cell": {"a": 5.55, "b": 7.98, "gamma": 90.0}}}, "values": {"mean_surface_energy_J_per_m2": 1.52, "work_function_eV": [3.96, 3.04], "mean_tensile_surface_stress_averaged_over_directions_N_per_m": 1.2, "outer_atoms_move_out_from_slab_middle_A": [{"Pt": -0.37}, {"Pt": -0.36}]}, "ground_state": {"method": "r²SCAN", "program": "dft", "energy_above_hull_meV_per_atom": 0, "magnetic_order": "none"}, "notes_on_the_results": {"notes": ["The cut breaks 24.8 La–Pt (3.14 to 3.32 Å), 9.0 La–B (3.08 Å), 4.5 La–La (3.84 Å), 4.5 Pt–B (2.13 Å) and 2.3 Pt–Pt (2.97 Å) bonds per nm², for the two new faces together.", "Another cut of this face gives 1.39 J/m², as the mean of its two sides.", "Another cut of this face gives 1.5 J/m²."]}, "run_times": {"this_property": ["The learned potential PET-OMat, first guess at the structure, which DFT may not use (12 atoms): 8 s on 4 vCPUs (AMD EPYC).", "The learned potential PET-OMat, screening and relaxations of candidate slabs, 4 runs (at most 112 atoms): from 55 s (1 face) to 3.2 min (13 faces) on 16 vCPUs, summing to 7.2 min.", "r²SCAN relaxation in a fixed cell, 6 runs (cell with vacuum): from 63 s (24 atoms, 49 k-points, 6 steps) to 4.4 min (72 atoms, 20 k-points, 5 steps) on 16 vCPUs (AMD EPYC), summing to 13 min.", "r²SCAN single point, 7 runs: from 50 s (24 atoms, 100 k-points, cell with vacuum) to 4.0 min (72 atoms, 35 k-points, cell with vacuum) on 16 vCPUs (AMD EPYC), summing to 13 min.", "r²SCAN single point, 4 runs: from 44 s (12 atoms, 900 k-points) to 2.8 min (24 atoms, 540 k-points) on 4 vCPUs, summing to 7.2 min.", "Together these used 9.4 vCPU-hours.", "These runs were for 6 cuts of its faces together."]}}